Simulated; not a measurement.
{"formula": "MnRhPuO6", "space_group": "C2/c", "property": "effective masses", "method": {"name": "r²SCAN+U without spin–orbit coupling or phonons, as the bare bands' conductivity masses, averaged over each edge's carriers at 300 K", "program": "The DFT code and BoltzTraP2 26.3.1", "known_error": "We have no test on magnets or on f bands, whose masses depend strongly on the functional and the U."}, "notes": ["A carrier's mass is the harmonic mean over directions.", "The distance to the next band is the least at one k-point, among the states within 0.1 eV of the edge.", "A density-of-states mass is that of one band with both spins which would hold as many carriers.", "The moments are held in their order, which a real crystal may have lost at 300 K. Another order, even of nearly the same energy, can halve or double a heavy mass.", "These masses can depend strongly on the U, and with the same U two codes differed by a quarter in one of our tests. Real carriers in such a crystal may hop as small polarons, which are left out.", "In reality an actinide's 5f bands are much changed by spin–orbit coupling and by correlation, which are left out, so the figures for any edge that is made of them are only a rough guide.", "Coordinates of k are in the reciprocal axes of the conventional cell.", "The remaining notes are on the crystal's structure and ground state.", "A partly filled 5f shell has several states in r²SCAN, and a calculation can end in one that is up to 0.1 eV per atom above the lowest, with another gap and another ranking of the magnetic orders.", "r²SCAN puts the filled 5f levels of plutonium too high and the empty ones too low, so the real gap may be much wider than r²SCAN's, as it was by 1.5 to 2 eV in our tests of three dioxides.", "r²SCAN+U can choose the wrong magnetic order, or give one to a crystal that really has none.", "With a U, an order of the d orbitals can distort a crystal far more than it really does."], "caution": "Some of these results are doubtful; see the notes after them.", "structure": {"cell": {"a": 5.235, "b": 8.702, "c": 9.059, "beta": 92.46}, "sites": [["Mn", "4a", 0, 0, 0], ["Rh", "4e", 0, 0.327, 0.25], ["Pu", "4e", 0, 0.6634, 0.25], ["O", "8f", 0.1457, 0.1617, 0.1214], ["O", "8f", 0.1526, 0.4933, 0.1285], ["O", "8f", 0.1684, 0.1641, 0.6271]], "relaxed_in": "r²SCAN+U (U = 1.7 eV on Mn)", "starting_structure": "a calculated one from the Alexandria database"}, "values": {"electron_mass_mₑ": 1.7, "electron_masses_by_direction_mₑ": {"at 13° from [101]": 0.81, "at 17° from [10−1]": 3.4, "along b": 4.6}, "electron_density_of_states_mass_mₑ": 2.4, "effective_density_of_conduction_states_at_300_K_per_cm3": 9.5e+19, "conduction_bottom_at": "near k = (0.33, 0, 0.47)", "distance_to_the_next_conduction_band_of_its_spin_eV": 0.08, "distance_to_the_conduction_bottom_of_the_other_spin_eV": 1.05, "hole_mass_mₑ": 2.6, "hole_masses_by_direction_mₑ": {"at 3° from c": 1.7, "at 3° from the normal to the bc plane": 3.1, "along b": 4.3}, "hole_density_of_states_mass_mₑ": 2.4, "effective_density_of_valence_states_at_300_K_per_cm3": 9.5e+19, "valence_top_at": "near k = (0.53, 0, 0.18)", "distance_to_the_next_valence_band_of_its_spin_eV": 0.0, "distance_to_the_valence_top_of_the_other_spin_eV": 0.53}, "ground_state": {"method": "r²SCAN+U", "program": "dft", "energy_above_hull_meV_per_atom": 158, "magnetic_order": "ferromagnetic"}, "notes_on_the_results": {"notes": ["The gap of these bands, 0.21 eV, is well under HSE06's, 1.26, but HSE06 can overstate the gaps of such compounds, so either may be the nearer.", "The real crystal may be a metal, without these band edges.", "The remaining notes are on the crystal's structure and ground state.", "The crystal's relaxation began in space group P-31c with 18 atoms in the primitive cell, and didn't keep that symmetry.", "The ground state's moments on plutonium are the spins alone, without the orbital moments that spin–orbit coupling brings. The real moments on plutonium, and their order, may be quite different, or they may vanish."]}, "run_times": {"this_property": ["r²SCAN+U single point with band energies, 6 runs (18 atoms, 180 k-points, spin-polarised): from 30 s (bands at 78 k-points) to 2.9 min (bands at 320 k-points) on 16 vCPUs, summing to 9.0 min.", "BoltzTraP2, band interpolation and Boltzmann transport (18 atoms, 9 bands, 552 irreducible k-points): 11 s on 4 vCPUs (Intel Xeon).", "Together these used 2.4 vCPU-hours."]}}